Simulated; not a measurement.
{"formula": "HgIn6Te4", "space_group": "P-1", "property": "plasma frequency and Fermi velocity", "method": {"name": "r²SCAN+rVV10", "program": "The DFT code and BoltzTraP2 26.3.1", "known_error": "In our tests on 28 metals, its plasma frequencies missed the measured ones by 13% in the median and were mostly too high, most of all in the magnets Fe and FeSn, at 1.7 and 2.6 times the measured."}, "notes": ["BoltzTraP2 interpolated the bands from 2641 irreducible k-points. The sums over the Fermi surface are at 300 K, without spin–orbit coupling. The plasma frequency is Drude's, unscreened. All electrons are taken to have one mean free path λ, which isn't calculated. Correlations that make electrons heavier are left out."], "values": {"plasma_frequency_eV": 3.62, "rms_fermi_velocity_1e5_m_per_s": 7.17, "resistivity_times_mean_free_path_1e-16_ohm_m2": 28.8, "lowest_plasma_frequency_eV": 3.32, "highest_plasma_frequency_eV": 3.89, "resistivity_times_mean_free_path_along_best_axis_1e-16_ohm_m2": 24.1, "resistivity_times_mean_free_path_along_worst_axis_1e-16_ohm_m2": 34.7}, "structure": {"cell": {"a": 6.362, "b": 6.349, "c": 8.645, "alpha": 95.02, "beta": 103.96, "gamma": 95.98}, "sites": [["Hg", "1a", 0, 0, 0], ["In", "2i", 0.1989, 0.9772, 0.3382], ["In", "2i", 0.315, 0.5261, 0.6685], ["In", "2i", 0.3175, 0.6836, 0.014], ["Te", "2i", 0.1857, 0.4732, 0.308], ["Te", "2i", 0.319, 0.036, 0.7001]], "relaxed_in": "r²SCAN+rVV10", "starting_structure": "a calculated one from the Alexandria database"}, "ground_state": {"method": "r²SCAN+rVV10", "program": "dft", "energy_above_hull_meV_per_atom": 98, "magnetic_order": "none"}, "notes_on_the_results": {"notes": ["The plasma frequency is 3.89 eV at 41° from b, 3.63 at 45° from the normal to the ac plane and 3.32 at 19° from the normal to the ab plane, with a root mean square of 3.62.", "The resistivity times λ is 24.1 × 10⁻¹⁶ Ω m² at 41° from b, 29.6 at 45° from the normal to the ac plane and 34.7 at 11° from the normal to the ab plane, with a harmonic mean of 28.8."]}, "run_times": {"this_property": ["r²SCAN+rVV10 single point with band energies, 8 runs (11 atoms, 144 k-points): from 19 s (bands at 128 k-points) to 74 s (bands at 1,320 k-points) on 16 vCPUs (AMD EPYC), summing to 5.4 min.", "BoltzTraP2, band interpolation and Boltzmann transport, 4 runs (11 atoms, 5 bands): from 5 s (128 irreducible k-points) to 37 s (2,641 irreducible k-points) on 4 vCPUs (AMD EPYC), summing to 54 s.", "Together these used 89 vCPU-minutes."]}}